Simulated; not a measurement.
{"formula": "Na2Dy2B2TeO10", "space_group": "P2_1/c", "property": "relaxed structure and formation energy", "method": {"name": "r²SCAN", "program": "our DFT code", "known_error": "On compounds of trivalent lanthanides with 4f in the core in our tests, it missed measured volumes by 1.5% and five formation enthalpies by 0.1 eV per atom on average. Its competing phases and elements may have used any of our builds. Put on one zero, their energies agreed within 0.13 meV per atom in nine of ten, but about one magnetic run in fifty ended in another state."}, "notes": ["A learned potential took the relaxation's first steps, and DFT finished it. No distortion of lower symmetry was looked for, except any that an order of spins or orbitals brings, so the crystal may be unstable against one.", "The values with spin–orbit coupling rest on a further run, with no atom moved. All the others leave it out.", "The hull is built from a list of measured and predicted phases of these elements, in the same method. Most of those were relaxed by a learned potential and then loosely by DFT, which in a few left the potential's cell as it was.", "A label such as O1 counts that element's sites, in the structure's order.", "Our list of phases has no other structure of this formula, so none was compared.", "Dy is calculated as trivalent, with its 4f electrons held in the core, so their moment and levels are left out. Its PAW file is pslibrary's, regenerated with an added f projector that was set by agreement with VASP.", "Holding 4f in the core leaves false steps in formation energy from one lanthanide to the next. In our tests against measurement, and relative to La₂O₃, the sesquioxides in plain r²SCAN are bound too weakly by 0.4 eV for each Pr, 0.25 for Nd and 0.1 for Sm, and too strongly by up to 0.1 for Tb to Er and 0.2 for Tm. Gd's and Lu's, with 4f in the valence, are 0.15 and 0.2 too weak on that scale. The steps are smaller in alloys. The energy above the hull mostly cancels these steps. A frozen 4f shell overstates the lanthanides' contraction. In our r²SCAN tests against measured cells, insulators' volumes were typically 2% too large with Pr or Nd and 1 to 2% too small with Dy to Tm, against 0.5% too large with Y, La or Lu.", "The gap in r²SCAN is usually too narrow, but the 4f levels that are left out, above all Pr's and Tb's, can really lie inside a wide gap, and make the real one narrower still.", "Its values with spin–orbit coupling are our DFT code's without it, plus the changes that VASP finds in r²SCAN, since our DFT code can't add it with our PAW files that hold 4f electrons in the core."], "values": {"formation_energy_eV_per_atom": -2.66, "energy_above_hull_meV_per_atom": 0, "band_gap_eV": 3.88, "gap_is_direct": false, "least_direct_gap_eV": 3.91, "density_g_per_cm3": 5.52, "volume_Å3_per_atom": 12.03, "magnetic_order_without_4f_moments": "none", "formation_energy_with_spin_orbit_eV_per_atom": -2.653, "band_gap_with_spin_orbit_eV": 3.88, "least_direct_gap_with_spin_orbit_eV": 3.91, "dimensions_of_bonding": 3, "is_polar": false, "nearest_neighbours_Å": {"B–O": 1.35, "Te–O": 1.9, "Dy–O": 2.2, "Na–O": 2.31}, "neighbours": {"Na": "8 O at 2.31 to 2.97 Å [2 more O at 3.46 to 3.51 Å]", "Dy": "7 O at 2.20 to 2.44 Å", "B": "3 O (1 at 1.35, 1 at 1.37 and 1 at 1.42 Å)", "Te": "6 O (2 at 1.90, 2 at 1.91 and 2 at 1.99 Å) [TeO₆ octahedron, angles 86 to 94°]", "O1": "1 Te at 1.91 Å, 2 Dy at 2.29 and 2.36 Å and 1 Na at 2.55 Å", "O2": "1 Te at 1.90 Å, 2 Dy at 2.31 and 2.44 Å and 2 Na at 2.79 and 2.97 Å", "O3": "1 B at 1.37 Å, 2 Dy at 2.30 and 2.33 Å and 1 Na at 2.42 Å", "O4": "1 B at 1.42 Å, 1 Te at 1.99 Å (B–O–Te 125°) and 2 Na at 2.51 and 2.57 Å", "O5": "1 B at 1.35 Å, 1 Dy at 2.20 Å and 2 Na at 2.31 and 2.94 Å"}, "shortest_distances_of_other_pairs_Å": {"Na–B": 2.95, "Na–Na": 3.15, "Na–Te": 3.26, "Na–Dy": 3.6, "Dy–Dy": 3.67}, "lowest_mixture_of_other_formulas": [{"formula": "DyBO3", "space_group": "C2/c", "share_of_atoms": 0.588, "formation_energy_eV_per_atom": -3.404, "structure_is_by_analogy": true}, {"formula": "Na2TeO4", "space_group": "P4_122", "share_of_atoms": 0.412, "formation_energy_eV_per_atom": -1.558, "structure_is_by_analogy": true}], "energy_above_that_mixture_meV_per_atom": -16}, "structure": {"cell": {"a": 6.29, "b": 9.949, "c": 6.735, "beta": 103.93}, "sites": [["Na", "4e", 0.412, 0.11, 0.832], ["Dy", "4e", 0.1261, 0.6672, 0.0224], ["B", "4e", 0.337, 0.0997, 0.3708], ["Te", "2a", 0, 0, 0], ["O", "4e", 0.0089, 0.1493, 0.8235], ["O", "4e", 0.1589, 0.6162, 0.3636], ["O", "4e", 0.2005, 0.0605, 0.4903], ["O", "4e", 0.2914, 0.0591, 0.1631], ["O", "4e", 0.4825, 0.6745, 0.0587]], "relaxed_in": "r²SCAN", "before_relaxation": {"source": "a calculated one from the Materials Project", "space_group": "P2_1/c", "cell": {"a": 6.368, "b": 10.06, "c": 6.799, "beta": 104.21}, "sites": [["Na", "4e", 0.4148, 0.1111, 0.8356], ["Dy", "4e", 0.1269, 0.6662, 0.0235], ["B", "4e", 0.3365, 0.0997, 0.373], ["Te", "2a", 0, 0, 0], ["O", "4e", 0.0062, 0.1503, 0.8226], ["O", "4e", 0.1616, 0.6162, 0.3649], ["O", "4e", 0.2004, 0.0617, 0.4923], ["O", "4e", 0.291, 0.0608, 0.1652], ["O", "4e", 0.4812, 0.6728, 0.0568]]}}, "notes_on_the_results": {"notes": ["Through its 8 O, Na shares faces with 1 Na and 1 Te, edges with 3 Dy, 1 B and 1 Te, and corners with 2 Na, 4 Dy and 3 B. Through its 7 O, Dy shares edges with 3 Na, 3 Dy and 1 Te, and corners with 4 Na, 3 B and 2 Te. Through its 3 O, B shares an edge with 1 Na, and corners with 3 Na, 3 Dy and 1 Te. Through its 6 O, Te shares faces with 2 Na, edges with 2 Na and 2 Dy, and corners with 4 Dy and 2 B.", "The formation energy is relative to bcc Na, hcp Dy (taken without spin, though weak 5d moments would lower that metal by about 20 meV per atom in r²SCAN with 4f frozen), α-rhombohedral B, trigonal Te and O₂ molecules.", "The relaxed crystal is itself among the listed phases, one from the Materials Project, and the Materials Project or the COD lists a sample in its space group.", "No moments survive from a start with parallel spins.", "The band gap is indirect, from the zone-boundary point k = (0, 0.5, 0.5) to Γ. The least direct gap lies at Γ. Here k is in the reciprocal axes of the conventional cell.", "In VASP's r²SCAN, the gap with spin–orbit coupling is 3.85 eV, against 3.86 eV without it."]}, "run_times": {"relaxation_and_ground_state": ["The learned potential PET-OMat, first guess at the structure, which DFT may not use (34 atoms): 11 s on 4 vCPUs (AMD EPYC).", "Our DFT code, r²SCAN single point, 2 runs (34 atoms): 13 s (24 k-points, spin-polarised) and 16 s (96 k-points) on 16 vCPUs (AMD EPYC).", "Our DFT code, r²SCAN relaxation (34 atoms, 24 k-points, 6 steps): 13 s on 16 vCPUs (AMD EPYC).", "Our DFT code, r²SCAN single point with band energies, 2 runs (34 atoms, 24 k-points): 15 s (bands at 30 k-points) and 21 s (bands at 79 k-points) on 16 vCPUs (AMD EPYC)."]}}